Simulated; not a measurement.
{"formula": "BeO", "crystal": "BeO", "space_group": "P6_3mc", "property": "how much a point defect lowers the lattice thermal conductivity", "of": {"defect": "F on O's site", "site": "2b (0.3333, 0.6667, 0.3779)", "charge": -1, "unpaired_electrons": 0, "masses_amu": {"F": 19.0, "O": 16.0}, "1e20_per_cm3_as_percent_of_the_atoms": 0.069}, "method": {"programs": "VASP 6.6.1, with our own scripts for the relaxations and force constants", "steps": ["The defect's spin and starting structure were taken from a separate search of ours in VASP, among several structures.", "The aim was to relax it in r²SCAN in supercells of 72 and 192 sites, and in HSE06 and PBEsol in 72, in a uniform background charge, and to take its force constants from moving the nearby atoms by ±0.02 Å, for its scattering of phonons. The runs have a cutoff of 420 eV and one k-point, away from Γ, but for r²SCAN's relaxation in the small supercell, which has 3 symmetric ones."], "sites_in_the_supercells": {"small": 72, "large": 192}}, "structure": {"host": {"cell_in_Å": {"r²SCAN": {"a": 2.693, "c": 4.374}, "HSE06": {"a": 2.684, "c": 4.36}, "PBEsol": {"a": 2.694, "c": 4.376}}, "sites_in_r²SCAN": [["Be", "2b", 0.3333, 0.6667, 0.0001], ["O", "2b", 0.3333, 0.6667, 0.3779]], "starting_structure": "a measured one from the Crystallography Open Database"}}, "notes": ["VASP prints its BRMIX warning once in a charged cell's first, rough run, since that starts from neutral atoms' density. That one is harmless."], "run_times": ["r²SCAN relaxation in VASP, 2 runs (72 atoms): 236 to 644 s each on 32 vCPUs (AMD EPYC).", "r²SCAN relaxation in VASP, 2 runs (72 atoms): 41 to 44 s each on 16 vCPUs (AMD EPYC).", "r²SCAN force constants in VASP, 2 runs (72 atoms): 1,170 to 1,798 s each on 16 vCPUs (AMD EPYC, Intel Xeon).", "the change in the force constants, and the supercell's stability, 2 runs: 2 s each on 4 vCPUs (AMD EPYC)."]}